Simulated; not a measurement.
{"formula": "LuBiO4", "space_group": "C2/c", "property": "vacancy", "of": {"defect": "Lu vacancy", "charge": 0}, "method": {"name": "r²SCAN supercell, relaxed in a fixed cell", "program": "dft", "known_error": "In 25 pure metals the vacancy's energy was 0.3 eV from the measured one on average and up to 1.1 eV off, and five vacancies other than O's in compounds with a gap were 0.2 to 1.1 eV too low; no alloy or metallic compound was checked, and of magnetic compounds only two oxides, whose O vacancies were 0.3 and 0.9 eV too high."}, "notes": ["It is in a supercell of 72 atoms that repeats every 10.2 Å.", "In the compound the chemical potential of Lu is at most its element's, and wherever it is lower, the vacancy costs less by as much.", "Only the neutral defect was calculated, though in a crystal with a gap a charged one may cost less.", "The values leave out spin–orbit coupling."], "values": {"formation_energy_with_its_atom_put_in_its_element_eV": 14.09, "the_same_with_no_atom_moved_eV": 16.69, "element_as": "hcp Lu (space group P6_3/mmc, ferromagnetic in r²SCAN, unlike the real metal; the moments lower that metal by about 25 meV per Lu atom)", "change_of_net_moment_muB": 1.0}, "structure": {"cell": {"a": 7.169, "b": 10.979, "c": 5.201, "beta": 131.8}, "sites": [["Lu", "4e", 0, 0.134, 0.25], ["Bi", "4e", 0, 0.6065, 0.25], ["O", "8f", 0.1824, 0.2807, 0.672], ["O", "8f", 0.248, 0.0279, 0.761]], "relaxed_in": "r²SCAN", "starting_structure": "a calculated one from the Open Quantum Materials Database"}, "ground_state": {"method": "r²SCAN", "program": "dft", "energy_above_hull_meV_per_atom": 0, "magnetic_order": "none"}, "notes_on_the_results": {"notes": ["Relaxing moves the nearest atoms: 8 O by between 0.76 Å inwards and 0.45 Å outwards. That counts only the distance from the site, and the whole move is up to 1.28 Å. The distances that shorten by 0.4 Å or more, to under 3.6 Å, are 1 O–O from 2.76 to 1.28 Å, 2 Bi–O from 2.96 to 2.35 Å, 1 Lu–O from 4.07 to 3.23 Å, 1 Bi–O from 4.25 to 3.29 Å and 1 O–O from 4.10 to 3.39 Å.", "The crystal's gap in r²SCAN is 0.99 eV, and the vacancy leaves no level deep in it, and no free electrons or holes. Its filled levels lie up to about 0.1 eV above the valence band.", "One Bi lies 7.3 Å away, about as far as the supercell reaches, yet its bond to one O, which is 5.6 Å from the defect, goes from 2.36 to 2.24 Å. So the distortion may be that of the defect and its copies together, and a lone one's may differ. A learned potential (PET-OMat) gave DFT its first guess. It also pushed the atoms around this vacancy to look for other minima, and the lowest that it reached in that way led DFT to the form that counts. Such a search can miss a still lower one. Eight further starting structures for DFT had a new bond between two of the vacancy's anions, or one anion moved into the empty site. Those gave no clearly lower form. Also relaxed: the same site from a starting structure with an anion in the empty site, 0.08 eV higher (its largest move is O's 1.92 Å, its shortest new contact is O–O at 1.40 Å and its highest filled level lies about 0.3 eV above the valence band); the same site from a starting structure with an anion in the empty site, 0.19 eV higher (its largest move is O's 1.93 Å, its shortest new contact is O–O at 1.24 Å and its highest filled level lies about 0.4 eV above the valence band); the same site from a starting structure with an anion in the empty site, 0.23 eV higher (its largest move is O's 1.71 Å, its shortest new contact is O–O at 1.39 Å and its highest filled level lies about 0.3 eV above the valence band); the same site from a starting structure with bonded anions, 0.27 eV higher; the same site from a starting structure with bonded anions, 0.29 eV higher; the same site from a starting structure with bonded anions, 0.53 eV higher; the same site from a starting structure with an anion in the empty site, 0.65 eV higher; the same site from the undistorted crystal, 1.49 eV higher.", "The remaining notes are on the crystal's structure and ground state.", "At its size, the gap in r²SCAN is typically 20 to 40% too narrow, by our tests, and can be under half the real one."]}, "run_times": {"this_property": ["The learned potential PET-OMat, relaxations of a supercell with a vacancy (71 atoms, 1 defect position): 79 s on 16 vCPUs (Intel Xeon).", "r²SCAN relaxation in a fixed cell, 21 runs (16 k-points): from 57 s (71 atoms, 9 steps) to 6.2 min (71 atoms, spin-polarised, 12 steps) on 16 vCPUs, summing to 60 min.", "r²SCAN single point, 25 runs: from 14 s (12 atoms, 288 k-points) to 3.2 min (71 atoms, 16 k-points, spin-polarised) on 16 vCPUs, summing to 40 min.", "r²SCAN single point (12 atoms, 96 k-points): 5 s on 4 vCPUs (AMD EPYC).", "Together these used 27 vCPU-hours.", "Its runs, timed or not, include those on the perfect crystal, but not any shared ones behind its element's energy."]}}